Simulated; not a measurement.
{"formula": "Ba2SiO4", "space_group": "Pnma", "property": "Seebeck coefficient against doping and temperature", "of": {"carriers": "electrons"}, "method": {"name": "Boltzmann equation at a constant relaxation time, on r²SCAN's bands with spin–orbit coupling", "program": "The DFT code and BoltzTraP2 26.3.1", "known_error": "In our only tests with gaps over 1 eV in r²SCAN, on three oxides and TiCoSb, whose gaps reach 2.2 eV, it fell short of all 14 measured coefficients, typically by a third. Our checks add no k-points between the lines that a note describes, so a value can occasionally be off by several times what they show, above all where many bands cross near an edge, as in a supercell."}, "notes": ["Each mass is that of one parabolic band with as many electrons and the same conductivity or Seebeck coefficient.", "The values without an axis are for grains of all orientations side by side.", "While one sign of carrier conducts, the coefficient depends on how the relaxation time changes with energy, and not on its length. The second set of values has scattering in proportion to the density of states, which in doped crystals missed measurements by more, nearly always falling short, and sometimes had the wrong sign.", "Doping only moves the Fermi level in the static crystal's bands, which is crude at 10²¹ per cm³. Phonon drag and polarons are left out, and whether the crystal can be so doped or so heated isn't calculated.", "The remaining notes are on the crystal's structure and ground state.", "The gap in r²SCAN is typically 20 to 30% too narrow, by our tests."], "structure": {"cell": {"a": 7.521, "b": 5.802, "c": 10.257}, "sites": [["Ba", "4c", 0.0086, 0.25, 0.1943], ["Ba", "4c", 0.339, 0.25, 0.9155], ["Si", "4c", 0.272, 0.25, 0.5794], ["O", "4c", 0.1941, 0.25, 0.4291], ["O", "4c", 0.4885, 0.25, 0.584], ["O", "8d", 0.1928, 0.0189, 0.6498]], "relaxed_in": "r²SCAN", "starting_structure": "a guess, made by putting other elements into another crystal's structure, and relaxing or resizing it with learned potentials"}, "values": {"net_doping_per_cm3": [1e+18, 1e+19, 1e+20, 1e+21], "seebeck_coefficient_microvolt_per_K": {"300 K": [-453, -259, -97, -52], "600 K": [-554, -358, -180, -102], "900 K": [-640, -443, -259, -142]}, "seebeck_coefficient_with_scattering_by_density_of_states_microvolt_per_K": {"300 K": [-404, -212, -58, 32], "600 K": [-488, -291, -108, 16], "900 K": [-545, -347, -157, -13]}, "seebeck_coefficient_by_axis_microvolt_per_K": {"a": {"300 K": [-455, -261, -99, -69], "600 K": [-564, -367, -192, -119], "900 K": [-658, -461, -278, -152]}, "b": {"300 K": [-454, -260, -99, -64], "600 K": [-563, -367, -192, -120], "900 K": [-662, -465, -282, -164]}, "c": {"300 K": [-451, -257, -93, -9], "600 K": [-539, -342, -158, -45], "900 K": [-602, -404, -215, null]}}, "conductivity_over_relaxation_time_1e18_per_ohm_m_s": {"300 K": [0.037, 0.37, 3.4, 21], "600 K": [0.033, 0.33, 3.1, 20], "900 K": [0.027, 0.27, 2.6, 19]}, "conductivity_over_relaxation_time_by_axis_1e18_per_ohm_m_s": {"a": {"300 K": [0.027, 0.27, 2.6, 20], "600 K": [0.025, 0.25, 2.4, 19], "900 K": [0.022, 0.22, 2.1, 18]}, "b": {"300 K": [0.039, 0.39, 3.7, 28], "600 K": [0.036, 0.36, 3.4, 27], "900 K": [0.032, 0.32, 3.1, 26]}, "c": {"300 K": [0.046, 0.45, 4.1, 15], "600 K": [0.038, 0.38, 3.4, 14], "900 K": [0.028, 0.28, 2.5, 13]}}, "fermi_level_above_the_conduction_band_bottom_eV": {"300 K": [-0.07, -0.01, 0.1, 0.32], "600 K": [-0.2, -0.08, 0.07, 0.29], "900 K": [-0.37, -0.19, 0.01, 0.26]}, "conductivity_mass_in_electron_masses": {"300 K": [0.75, 0.76, 0.82, 1.4], "600 K": [0.85, 0.85, 0.92, 1.4], "900 K": [1.0, 1.0, 1.1, 1.5]}, "seebeck_mass_in_electron_masses": {"300 K": [0.73, 0.73, 0.74, 1.8], "600 K": [0.8, 0.81, 0.86, 1.8], "900 K": [1.0, 1.0, 1.1, 1.9]}, "highest_power_factor_over_relaxation_time_1e10_W_per_m_K2_s": {"300 K": 5.6, "600 K": 21, "900 K": 38}, "doping_at_that_power_factor_per_cm3": {"300 K": 1e+21, "600 K": 1e+21, "900 K": 1e+21}, "seebeck_coefficient_at_that_power_factor_microvolt_per_K": {"300 K": -52, "600 K": -102, "900 K": -142}, "with_a_coefficient_of_at_least_100_microvolt_per_K": {"highest_power_factor_over_relaxation_time_1e10_W_per_m_K2_s": {"300 K": 3.4}, "doping_at_that_power_factor_per_cm3": {"300 K": 5e+19}, "seebeck_coefficient_at_that_power_factor_microvolt_per_K": {"300 K": -141}}, "gap_of_these_bands_eV": 5.4}, "ground_state": {"method": "r²SCAN", "program": "dft", "energy_above_hull_meV_per_atom": 0, "magnetic_order": "none"}, "notes_on_the_results": {"notes": ["The bands have a gap of 5.40 eV, against a gap of 5.40 eV without spin–orbit coupling.", "Within 0.3 eV of their bottom, the conduction bands have minima at Γ (one valley) and at Γ (one valley, 0.22 eV higher).", "The sums count the calculated bands' states within 1.2 eV of the band edges, with BoltzTraP2's limit on the Fermi function's argument (fd._FD_XMAX) set to 60. For the second set, our script finds the mean squared velocity at each energy in bins of 0.005 meV, on up to eight randomly shifted k-meshes.", "BoltzTraP2 interpolated the bands from 392 k-points that symmetry leaves distinct, and misses further points near the edges by about 1 meV. The crystal's lattice planes lie up to 10.3 Å apart, so each k-point near a band edge was put on a line of 12 across the zone, at right angles to those planes. As a check, the sums were repeated with lines of half as many, and with a Fourier series that is smoother from one line to the next, each time with other random shifts. That changes the given tables of Seebeck coefficients and conductivities by 4% or less, with a coefficient's size taken as at least 86 μV/K and at most 500. Any that it changes by over 5%, or doesn't give, is null, as is an axis's coefficient wherever its conductivity is. So is any mass or power factor that rests on one, or itself changes by over 10%, or whose best doping isn't settled.", "The highest power factor is sought among the dopings of 10¹⁷ to 10²¹ per cm³ that give the coefficient the carriers' own sign, and leave the Fermi level within 0.5 eV of the gap. At 300, 600 and 900 K it is still rising at one of those limits. At 300 K its coefficient is under 100 μV/K in size, so the carriers' own conduction of heat would leave a poor thermoelectric.", "The remaining notes are on the crystal's structure and ground state.", "The crystal's relaxation began in space group P2_1/c with 28 atoms in the primitive cell, and ended within 0.03 Å of the higher symmetry of space group Pnma."]}, "run_times": {"this_property": ["r²SCAN+SOC single point with band energies, 3 runs (28 atoms, 24 k-points): from 22 s (bands at 29 k-points) to 64 s (bands at 114 k-points) on 16 vCPUs, summing to 2.2 min.", "r²SCAN+SOC single point with band energies, 2 runs (28 atoms, 24 k-points): 4.1 min (bands at 127 k-points) and 6.8 min (bands at 128 k-points) on 16 vCPUs (Intel Xeon).", "BoltzTraP2, band interpolation and Boltzmann transport, 3 runs (28 atoms, 30 bands): from 23 s (242 irreducible k-points) to 29 s (392 irreducible k-points) on 4 vCPUs (AMD EPYC), summing to 76 s.", "BoltzTraP2, band interpolation and search for valleys (28 atoms, 30 bands, 143 irreducible k-points): 4 s on 4 vCPUs (AMD EPYC).", "Together these used 3.6 vCPU-hours."]}}